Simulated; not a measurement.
{"formula": "Ba2LaTaO6", "space_group": "P2_1/c", "property": "electronic permittivity and Born charges", "method": {"name": "HSE06 perturbation theory, with the ions held, on the structure from r²SCAN", "program": "dft", "known_error": "In our tests of HSE06 on 19 crystals without moments, the electronic permittivity was typically 2% from the measured one, and at worst 35% too low."}, "notes": ["Those differ slightly, which adds to the error of any difference between the runs, and can by itself fail a check.", "The indices and the reflectance, at normal incidence, hold well below the gap and above the vibrations, and the polarisability is by Clausius and Mossotti's relation. A single permittivity is a mean over directions, and the single index and the reflectance follow from the mean electronic permittivity. The principal indices are listed lowest first, and the birefringence is their spread.", "Tensors have x along a and y in the plane of a and b, and a Born tensor is that of the atom at its site's listed position, with a row for each direction of the field. An element's sites are numbered in the structure's order.", "The structure's stability wasn't tested in HSE06.", "The values leave out spin–orbit coupling.", "The remaining notes are on the crystal's structure and ground state.", "In a wide-gap oxide of Ti, V, Nb, Ta, Mo or W, the gap in r²SCAN is typically 0 to 15% below the measured edge of absorption, by our tests."], "caution": "Some of these results are doubtful; see the notes after them.", "structure": {"cell": {"a": 6.165, "b": 6.097, "c": 10.537, "beta": 125.15}, "sites": [["Ba", "4e", 0.2585, 0.0067, 0.752], ["La", "2a", 0, 0, 0], ["Ta", "2d", 0.5, 0, 0.5], ["O", "4e", 0.2029, 0.0045, 0.2737], ["O", "4e", 0.3053, 0.7222, 0.0387], ["O", "4e", 0.3227, 0.2395, 0.5391]], "relaxed_in": "r²SCAN", "starting_structure": "a calculated one from the Materials Project"}, "values": {"electronic_permittivity": 4.07, "refractive_index": 2.02, "principal_refractive_indices": [2.013, 2.013, 2.029], "birefringence": 0.016, "reflectance_below_the_gap": 0.114, "electronic_polarisability_Å3_per_formula_unit": 19.6, "electronic_permittivity_tensor": [[4.12, 0, 0.01], [0, 4.05, 0], [0.01, 0, 4.05]], "born_charges_e": [{"site": "Ba", "mean": 2.69, "tensor": [[2.81, -0.05, -0.01], [-0.04, 2.67, 0.01], [0.03, 0.01, 2.59]]}, {"site": "La", "mean": 4.67, "tensor": [[4.8, -0.07, 0.41], [0.02, 4.54, 0.02], [-0.18, 0.03, 4.68]]}, {"site": "Ta", "mean": 6.77, "tensor": [[6.74, -0.03, -0.18], [0, 6.74, -0.04], [0.03, -0.02, 6.84]]}, {"site": "O1", "mean": -2.81, "tensor": [[-2.09, -0.01, -0.34], [-0.02, -1.79, 0.02], [-0.29, 0.02, -4.54]]}, {"site": "O2", "mean": -2.8, "tensor": [[-3.3, 1.33, 0.12], [1.33, -3.21, -0.11], [0.17, -0.14, -1.9]]}, {"site": "O3", "mean": -2.8, "tensor": [[-3.2, 1.3, 0.12], [1.34, -3.3, -0.15], [0.16, -0.19, -1.91]]}]}, "ground_state": {"method": "r²SCAN", "program": "dft", "energy_above_hull_meV_per_atom": 0, "magnetic_order": "none"}, "notes_on_the_results": {"notes": ["The field's k-mesh was a little too coarse. So HSE06's response is corrected by two thirds of the change that r²SCAN shows from that mesh to a converged one, since HSE06's electronic permittivity changed by about that share in our tests. Uncorrected, the mean electronic permittivity is 4.02."]}, "run_times": {"this_property": ["HSE06 single point (20 atoms, 8 k-points): 13 s on 16 vCPUs (AMD EPYC).", "HSE06 DFPT permittivity and Born charges with their ground state (20 atoms, 8 k-points): 7.3 min on 16 vCPUs (AMD EPYC).", "r²SCAN DFPT permittivity and Born charges with their ground state (20 atoms, 8 k-points): 44 s on 16 vCPUs (AMD EPYC).", "r²SCAN DFPT permittivity and Born charges with their ground state (20 atoms, 36 k-points, further k-points of its own for the field's response): 27 s on 16 vCPUs (AMD EPYC).", "Together these used 2.3 vCPU-hours."]}}